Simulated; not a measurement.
{"formula": "MgV2O6", "space_group": "C2/c", "property": "Seebeck coefficient against doping and temperature", "of": {"carriers": "electrons"}, "method": {"name": "Boltzmann equation at a constant relaxation time, on r²SCAN's bands with spin–orbit coupling", "program": "The DFT code and BoltzTraP2 26.3.1", "known_error": "In our only tests with gaps over 1 eV in r²SCAN, on three oxides and TiCoSb, whose gaps reach 2.2 eV, it fell short of all 14 measured coefficients, typically by a third."}, "notes": ["BoltzTraP2 interpolated the bands from 149 k-points that symmetry leaves distinct, and misses further points near the edges by about 2 meV.", "Each mass is that of one parabolic band with as many electrons and the same conductivity or Seebeck coefficient.", "The values without an axis are for grains of all orientations side by side. In so low a symmetry the axes are the conductivity's principal ones, which are found anew at each doping and temperature.", "While one sign of carrier conducts, the coefficient depends on how the relaxation time changes with energy, and not on its length. The second set of values has scattering in proportion to the density of states, which in doped crystals missed measurements by more, nearly always falling short, and sometimes had the wrong sign.", "Doping only moves the Fermi level in the static crystal's bands, which is crude at 10²¹ per cm³. Phonon drag and polarons are left out, and whether the crystal can be so doped or so heated isn't calculated.", "The remaining notes are on the crystal's structure and ground state.", "In our tests on thirteen oxides of pentavalent V, the gap in r²SCAN was from 13% narrower than the measured one to 30% wider, and more often wider."], "caution": "Some of these results are doubtful; see the notes after them.", "values": {"net_doping_per_cm3": [1e+18, 1e+19, 1e+20, 1e+21], "seebeck_coefficient_microvolt_per_K": {"300 K": [-774, -576, -378, -184], "600 K": [-830, -632, -433, -235], "900 K": [-861, -663, -465, -266]}, "seebeck_coefficient_with_scattering_by_density_of_states_microvolt_per_K": {"300 K": [-707, -509, -316, -152], "600 K": [-804, -606, -408, -215], "900 K": [-849, -651, -453, -257]}, "seebeck_coefficient_by_axis_microvolt_per_K": {"best conducting": {"300 K": [-780, -582, -384, -191], "600 K": [-834, -636, -437, -238], "900 K": [-865, -666, -468, -270]}, "second": {"300 K": [-753, -555, -356, -159], "600 K": [-811, -613, -415, -217], "900 K": [-841, -642, -444, -245]}, "third": {"300 K": [-776, -577, -380, -186], "600 K": [-836, -638, -440, -242], "900 K": [-869, -670, -472, -274]}}, "conductivity_over_relaxation_time_1e18_per_ohm_m_s": {"300 K": [0.0046, 0.046, 0.46, 4.2], "600 K": [0.0033, 0.033, 0.33, 3.1], "900 K": [0.0026, 0.026, 0.26, 2.5]}, "conductivity_over_relaxation_time_by_axis_1e18_per_ohm_m_s": {"best conducting": {"300 K": [0.01, 0.1, 1.0, 9.4], "600 K": [0.0076, 0.076, 0.75, 7.2], "900 K": [0.006, 0.06, 0.6, 5.8]}, "second": {"300 K": [0.0028, 0.028, 0.28, 2.4], "600 K": [0.0017, 0.017, 0.17, 1.6], "900 K": [0.0012, 0.012, 0.12, 1.1]}, "third": {"300 K": [0.0009, 0.0089, 0.088, 0.81], "600 K": [0.00066, 0.0066, 0.065, 0.62], "900 K": [0.00053, 0.0053, 0.053, 0.51]}}, "fermi_level_above_the_conduction_band_bottom_eV": {"300 K": [-0.17, -0.11, -0.05, 0.02], "600 K": [-0.4, -0.28, -0.16, -0.04], "900 K": [-0.64, -0.46, -0.29, -0.1]}, "conductivity_mass_in_electron_masses": {"300 K": [6.1, 6.1, 6.1, 6.7], "600 K": [8.5, 8.5, 8.6, 9.0], "900 K": [11, 11, 11, 11]}, "seebeck_mass_in_electron_masses": {"300 K": [8.8, 8.8, 8.8, 8.4], "600 K": [6.8, 6.8, 6.8, 6.5], "900 K": [5.8, 5.8, 5.7, 5.6]}, "highest_power_factor_over_relaxation_time_1e10_W_per_m_K2_s": {"300 K": 14, "600 K": 17, "900 K": 18}, "doping_at_that_power_factor_per_cm3": {"300 K": 1e+21, "600 K": 1e+21, "900 K": 1e+21}, "seebeck_coefficient_at_that_power_factor_microvolt_per_K": {"300 K": -184, "600 K": -235, "900 K": -266}, "gap_of_these_bands_eV": 3.24}, "structure": {"cell": {"a": 10.004, "b": 8.972, "c": 5.789, "beta": 110.86}, "sites": [["Mg", "4e", 0, 0.0859, 0.25], ["V", "8f", 0.2037, 0.4102, 0.2461], ["O", "8f", 0.117, 0.0781, 0.6381], ["O", "8f", 0.1387, 0.4915, 0.9492], ["O", "8f", 0.1484, 0.2371, 0.2272]], "relaxed_in": "r²SCAN", "starting_structure": "a guess, made by putting other elements into another crystal's structure, and relaxing or resizing it with learned potentials"}, "ground_state": {"method": "r²SCAN", "program": "dft", "energy_above_hull_meV_per_atom": 0, "magnetic_order": "none"}, "notes_on_the_results": {"notes": ["The electrons are so heavy that they may hop rather than move in bands, which the calculation assumes.", "The bands have a gap of 3.24 eV, against a gap of 3.24 eV without spin–orbit coupling.", "Within 0.3 eV of their bottom, the conduction bands have minima at a point near k = (0.03, 0, 0.43) (2 valleys), at a point near k = (0.87, 0, −0.58) (2 valleys, 0.18 eV higher), at the zone-boundary point k = (1, 0, 0) (one valley, 0.20 eV higher) and at a point near k = (0, 0.63, 0.5) (2 valleys, 0.22 eV higher). Here k is in the reciprocal axes of the conventional cell. Valleys with a barrier of under 15 meV between them count as one.", "The highest power factor is sought among the dopings of 10¹⁷ to 10²¹ per cm³ that give the coefficient the carriers' own sign, and leave the Fermi level within 0.5 eV of the gap. At 300, 600 and 900 K it is still rising at one of those limits."]}, "run_times": {"this_property": ["r²SCAN+SOC single point with band energies, 3 runs (18 atoms, 36 k-points): from 11 s (bands at 5 k-points) to 42 s (bands at 129 k-points) on 16 vCPUs (AMD EPYC), summing to 74 s.", "BoltzTraP2, band interpolation and Boltzmann transport (18 atoms, 18 bands, 149 irreducible k-points): 9 s on 4 vCPUs (AMD EPYC).", "BoltzTraP2, band interpolation and search for valleys (18 atoms, 18 bands, 149 irreducible k-points): 3 s on 4 vCPUs (AMD EPYC).", "Together these used 21 vCPU-minutes."]}}